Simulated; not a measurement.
{"formula": "Bi6TeO12", "space_group": "R-3", "property": "point defect", "of": {"defect": "Yb on Bi's site"}, "method": {"name": "r²SCAN+rVV10 supercell at one k-point, searched from several starting structures in PBEsol, corrected for its size, and set against HSE06's band edges", "program": "VASP 6.6.1, with our DFT code for the band edges and the permittivity, and pydefect 0.10.1 for the correction", "known_error": "Levels of a 4f shell weren't checked against measurement, but in r²SCAN Eu's lay 1.1 and 2.9 eV nearer the valence band, in two crystals, than an empirical model of spectra puts them; formation energies were 0.5 eV off for Schottky and Frenkel pairs, nearly all in halides, and a like calculation of neutral oxygen vacancies was 0.8 eV off."}, "notes": ["Charges from +1 to −1 were calculated, in a supercell of 76 atoms whose images lie 10.4 Å apart. There, at one mean-value k-point, away from Γ, VASP relaxed nine defect structures with PBEsol, and then, with r²SCAN+rVV10, the best at each charge that the defect held. A relaxation stops, often at its first step in the second functional, once it is predicted to gain under 4 meV more in the first or 8 meV in the second, and that gain is counted. One that runs out of steps may have up to 50 meV left. The size correction (after Kumagai and Oba) uses a static permittivity of 21 to 40 by axis.", "Only the nearest neighbours are listed, so longer bonds may be left out.", "The remaining notes are on the crystal's structure and ground state.", "Without spin–orbit coupling, a wide gap in r²SCAN+rVV10 of an oxide of Bi is typically within about 10% of the measured edge of absorption.", "With spin–orbit coupling a gap in r²SCAN+rVV10 is usually too narrow, so it needn't be nearer the real one than the gap without."], "caution": "Some of these results are doubtful; see the notes after them.", "structure": {"cell": {"a": 10.41, "c": 9.317}, "sites": [["Bi", "18f", 0.0465, 0.2393, 0.6558], ["Te", "3a", 0, 0, 0], ["O", "18f", 0.0428, 0.172, 0.8845], ["O", "18f", 0.039, 0.2019, 0.3902]], "relaxed_in": "r²SCAN+rVV10", "starting_structure": "a calculated one from the Open Quantum Materials Database"}, "values": {"stable_charges": null, "transition_levels": null, "formation_energy_with_fermi_level_at_valence_band_top_eV": null, "formation_energy_with_fermi_level_in_mid_gap_eV": null}, "ground_state": {"method": "r²SCAN+rVV10", "program": "our DFT code", "energy_above_hull_meV_per_atom": 17, "magnetic_order": "none"}, "notes_on_the_results": {"notes": ["The band edges are HSE06's, by our DFT code, 3.5 eV apart. Aligned by the mean electrostatic potential, HSE06's valence-band top lies 0.46 eV below r²SCAN+rVV10's, and its conduction-band bottom 0.27 eV above r²SCAN+rVV10's, whose gap is 2.79 eV with the supercell's settings. These values leave out spin–orbit coupling, which narrows the ground state's gap by 0.23 eV. Unless it is said below, a deep level stays put while those edges move, so its depth changes by that edge's shift.", "The defect's levels aren't settled, since at a charge of +1 and −1 a run didn't finish or didn't settle.", "The study goes on without counting those runs of the defect, so none of the numbers below is settled. That leaves no calculated state at a charge of +1 and −1, though one there may be stable. It may lie far lower, so any formation energy below may be far too high, and any charge beyond those that were calculated is a guess. The states that are counted give no level in the gap.", "At a charge of 0, with one unpaired electron and 85% of the atoms' spin on one Yb, it has 7 O at 2.20 to 2.53 Å, where Bi had 4 O at 2.17 to 2.50 Å.", "Formation energy, not settled: 0.25 eV with the Fermi level in mid-gap (0.25 eV at the valence-band top and 0.25 eV at the conduction-band bottom), under the conditions of growth that favour the defect most, with chemical potentials, counted from the elements at 0 K, of −6.44 eV for Yb and −0.75 eV for Bi, in equilibrium with solid Bi₂O₃ from the Materials Project, solid Bi₆Te₂O₁₅ and solid Yb₆TeO₁₂ (structure by analogy). These energies put the crystal 17 meV per atom above its competing phases of other formulas, which is within the functional's error, so it is taken as level with them, which narrows the chemical potentials' range or fixes them.", "At a charge of +1 and −1 at least one starting structure didn't settle, or rearranged the whole cell, and is left out. Where Yb has a partly filled d or f shell, its levels are less sure, since r²SCAN misplaces such a shell. Spin–orbit coupling is left out, though it is strong in the f shell of Yb."]}, "run_times": {"this_property": ["Our DFT code, r²SCAN single point (19 atoms, 54 k-points): 9 s on 4 vCPUs (AMD EPYC).", "Our DFT code, r²SCAN single point (19 atoms, 144 k-points): 9 s on 16 vCPUs (AMD EPYC).", "Our DFT code, r²SCAN single point with band energies, 3 runs (19 atoms, 54 k-points): from 9 s (bands at 48 k-points) to 12 s (bands at 68 k-points) on 16 vCPUs (AMD EPYC), summing to 30 s.", "Our DFT code, r²SCAN single point with band energies (19 atoms, 80 k-points, bands at 4 k-points): 12 s on 4 vCPUs (AMD EPYC).", "Our DFT code, HSE06 single point with band energies (19 atoms, 54 k-points, bands at 3 k-points): 1.8 min on 16 vCPUs (AMD EPYC).", "Our DFT code, r²SCAN DFPT Γ-point phonons, permittivity and Born charges with their ground state (19 atoms, 54 k-points, further k-points of its own for the field's response): 49 s on 16 vCPUs (AMD EPYC).", "pydefect, finite-size charge corrections, 2 runs: 3 s each on 4 vCPUs (AMD EPYC).", "Its runs, timed or not, include those on the perfect crystal, and any on an element, but not those behind its hull of competing phases."]}}